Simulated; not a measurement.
{"formula": "PtAuSn6", "space_group": "C2/m", "property": "Mössbauer parameters", "of": {"nucleus": "197Au"}, "method": {"name": "r²SCAN", "program": "dft", "known_error": "Those of linear gold(I) were 11 to 38% too small, and those of square-planar gold(III) up to 1.9 mm/s off, most of all where the measured one is near zero."}, "notes": ["Spin–orbit coupling is left out, which can move the gradients at and beside Pt, Au and Sn. In our tests it moved some heavy elements' by next to nothing, and Bi's in Bi₂Se₃ by over half.", "The line was fitted to shifts from −1.47 to +2.45 mm/s, so one outside that range may be further off.", "The remaining notes are on the crystal's structure and ground state.", "r²SCAN puts grey tin, the reference for Sn, about 0.1 eV per atom too far below white tin, the metal (against the real difference in Mehl et al., arXiv:2010.07168). So a metal's formation energy can be about 0.1 eV too high for each Sn atom, as our fit to measured intermetallics also finds, with a wide scatter. That changes its energy above the hull only where elemental Sn is a competing phase."], "values": {"sites": {"Au": {"isomer_shift_mm_per_s": null, "quadrupole_splitting_mm_per_s": 0.71, "Vzz_1e21_V_per_m2": 6.62, "asymmetry": 0.26, "Vzz_axis": "at 65° to its shortest bond (to Sn)"}}}, "structure": {"cell": {"a": 13.33, "b": 9.527, "c": 9.543, "beta": 134.22}, "sites": [["Pt", "4e", 0.25, 0.25, 0], ["Au", "4f", 0.25, 0.25, 0.5], ["Sn", "4i", 0.1427, 0, 0.4937], ["Sn", "4i", 0.1698, 0, 0.8264], ["Sn", "8j", 0.007, 0.3456, 0.6639], ["Sn", "8j", 0.1539, 0.157, 0.1512]], "relaxed_in": "r²SCAN", "starting_structure": "a calculated one from the Alexandria database"}, "ground_state": {"method": "r²SCAN", "program": "dft", "energy_above_hull_meV_per_atom": 60, "magnetic_order": "none"}, "notes_on_the_results": {"notes": ["The parameters are for atoms at rest. Velocities are for the γ ray of 77.3 keV. The splitting has the sign of eQVzz, for the ground level's tabulated quadrupole moment Q of +547 mb (Stone, IAEA, INDC(NDS)-0833, 2021).", "At Au the isomer shift comes out as +3.72 mm/s.", "At Au, a coarser mesh of k-points changes the quadrupole splitting by 0.04 mm/s.", "By Löwdin's projections in the DFT code, Au's d orbitals hold 9.55 electrons, and dxy + dx²−y² − (dxz + dyz)/2 − dz² is −0.03, with z along the axis of Vzz. These counts move charge from anions to cations, so they compare only between sites with like neighbours, and to about 0.03 electron. A positive imbalance makes Vzz more positive, but uneven p orbitals, which aren't counted, often outweigh it.", "The isomer shift is against a source in Pt, from the density at the nucleus by a straight line that is fitted to the measured shifts of 12 sites. It misses those by nearly a fifth of their range, so the shift isn't given as a value."]}, "run_times": {"this_property": ["r²SCAN single point with electric field gradients (16 atoms, 500 k-points): 54 s on 16 vCPUs (Intel Xeon).", "r²SCAN single point with electric field gradients on a coarser k-mesh as a check (16 atoms, 6×6×6 k-mesh): 3.2 min on 4 vCPUs (Intel Xeon).", "r²SCAN single point (16 atoms, 6×6×6 k-mesh): 24 s on 16 vCPUs (AMD EPYC).", "Together these used 34 vCPU-minutes."]}}